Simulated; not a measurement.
{"step": "tmm* → CH2C(CH)CH2* + H*", "abbreviations": {"tmm": "trimethylenemethane, C4H6"}, "face": "RuAl(100)", "about": "Part of a network of reactions for the thermal atomic layer deposition of RuAl on itself. The slab was cut from the crystal at rev-vdW-DF2's lattice (a = 2.993 Å), and is 8.8 Å thick, with its lowest 57% of atoms held and Al outermost. In rev-vdW-DF2 it had the lowest surface energy of 8 endings of 5 low-index faces that aren't polar, each in its smallest cell, at chemical potentials midway between those of the film's equilibria with its two neighbouring solids. In rev-vdW-DF2's tests of this slab with Cl, CO and an adatom, a finer k-mesh than the energies' moved an energy of adsorption by up to 0.02 eV (0.9%), a wider cell (where the site was the same) by 0.02 eV (0.9%), and more held layers by 0.02 eV (1.2%), where the percentages are of those energies' mean size.", "method": "Plane-wave PAW DFT in our DFT code. rev-vdW-DF2 made the structures and vibrations, from starts that learned potentials proposed, and r²SCAN+rVV10, optB88-vdW and RPBE are single points on those structures. optB88-vdW is close kin to rev-vdW-DF2, so their agreement shows little, and RPBE has no dispersion, so it binds large fragments too weakly. A star marks what is adsorbed. Each fragment is alone in its cell on a clean face, where a film that grows is crowded and rough. Energies are electronic, with no zero-point energy unless they say so. The slab is Al48Ru36, with its lowest 48 atoms held, in a cell of 1.07 nm² by 25 Å, with a dipole correction. Its k-mesh is 2×2 shifted for structures and 3×3 for energies, which are extrapolated from a Gaussian smearing of 0.2 eV. Each energy had a search for lower electronic states. rev-vdW-DF2's also tested for a magnet, and the other methods have spin only where it found one. Wavenumbers are with the slab held still, so by the reduced mass the stretch of a bond to one of its atoms is too low, by up to about half where that atom is much the lighter. Reactants and products are each at their lowest found, and apart, from runs that aren't among those timed here. Atoms count as bonded within 1.22 times the sum of their covalent radii plus 0.1 Å, and hollows of different stacking aren't told apart.", "search": "The learned potential PET-MAD began 18 scans and 40 guesses with the bonds half made, and refined the lowest, which it also tried at 24 other places. Another learned potential climbed from 32 copies of the lowest tops. DFT tried 1 of the lowest paths, and a lower one may exist. Moves between sites and conformers are taken to be faster than the step. One calculator jumped between all these structures, which is the likely cause of any warning on its trajectory's energy.", "known_errors": ["Against 15 barriers of small molecules on Ru, Rh, Ir and NiAl, derived from measurements (three are those of functionals that match molecular beams, one of them RPBE), the mean absolute error was 0.41 eV (46% of the mean size) in rev-vdW-DF2, 0.50 (55%) in r²SCAN+rVV10, 0.35 (39%) in optB88-vdW and 0.16 (18%) in RPBE. On average rev-vdW-DF2 put the 7 from the gas 0.56 eV (77%) too low, the 5 splittings on the surface 0.29 eV (31%) too low and the 3 recombinations 0.28 eV (22%) too high. In rev-vdW-DF2, 29 differences between them of over 0.2 eV (0.87 on average) were 58% off, and 86% had the right sign. So rev-vdW-DF2 missed our pass mark (0.2 eV and 25%, with differences under 50% off and 85% right in sign). RPBE met it. Trends between faces are barely tested. No measured case had a halogen, a precursor or a large ligand, or was on Mo or a silicide.", "A random 162 steps were searched again on PET-MAD alone, about three times as hard and from another seed. In rev-vdW-DF2 its top was over 0.1 eV lower (about 14% of a typical barrier) in 24, and that much higher in 11. Only 10 of the lower ones were converged saddles that lead to the products, and those were at most 0.5 eV lower.", "As a test of the program alone, VASP made r²SCAN+rVV10 single points on the same structures for 1099 steps of smaller fragments without spin. Its barriers differed from our DFT code's by a mean 0.004 eV (0.6% of their mean size), and by at most 0.03."], "outcome": "The top is a saddle that was converged on DFT's forces, with a negative curvature along its mode. DFT relaxations from its two sides gave the structures before and after it. Those could stop at 0.05 eV/Å, so either may be a shelf and no true minimum.", "top_above_the_reactants_eV": {"rev-vdW-DF2": 1.56, "r²SCAN+rVV10": 1.58, "optB88-vdW": 1.64, "RPBE": 1.68, "range": "0.12 eV, 7% of their mean size (0.08 eV without RPBE)"}, "reaction_energy_eV": {"rev-vdW-DF2": 0.74, "r²SCAN+rVV10": 0.96, "optB88-vdW": 0.68, "RPBE": 0.78, "range": "0.28 eV, 35% of their mean size (0.28 eV without RPBE)", "signs": "agree"}, "rates": {"about": "By transition-state theory, at kT/h over the highest in free energy of the top and the two sides, with no tunnelling, diffusion or count of equivalent paths. Where two fragments meet, a constant is per site, and is to be multiplied by both coverages. The adsorbate's atoms vibrate harmonically on a rigid slab, with imaginary modes and those under 50 cm⁻¹ raised to that, which understates the entropy of what is loosely bound.", "°C": [200, 300, 400], "forward": {"rev-vdW-DF2_zero_point_change_to_the_top_eV": -0.18, "rev-vdW-DF2_prefactor_over_the_top_at_300_°C_per_s": "4.6e+12", "log10_rate_constant_per_s": {"rev-vdW-DF2": [-2.1, 0.5, 2.4], "r²SCAN+rVV10": [-2.4, 0.3, 2.2], "optB88-vdW": [-3.0, -0.2, 1.8], "RPBE": [-3.4, -0.6, 1.4], "range": [1.3, 1.1, 1.0], "range_without_RPBE": [0.9, 0.7, 0.6]}}, "backward": {"rev-vdW-DF2_zero_point_change_to_the_top_eV": -0.01, "rev-vdW-DF2_prefactor_over_the_top_at_300_°C_per_s": "4.9e+12", "log10_rate_constant_per_s": {"rev-vdW-DF2": [4.1, 5.6, 6.7], "r²SCAN+rVV10": [6.1, 7.3, 8.1], "optB88-vdW": [2.6, 4.3, 5.6], "RPBE": [3.2, 4.9, 6.0], "range": [3.5, 3.0, 2.5], "range_without_RPBE": [3.5, 3.0, 2.5]}}}, "in_rev-vdW-DF2": {"apart": {"tmm*": "C to 1 Al (×3)", "CH2C(CH)CH2*": "C to 2 Al; C to 1 Al (×2)", "H*": "H to 1 Al"}, "along_the_path": {"before": {"eV_against_the_top_on_the_structures_mesh": -1.54, "parting_C5–H6_Å": 1.1, "bonded": "C to 1 Al (×3)"}, "top": {"eV_against_the_top_on_the_structures_mesh": 0.0, "parting_C5–H6_Å": 1.42, "bonded": "C to 1 Al (×3); H to 2 Al and 1 Ru"}, "after": {"eV_against_the_top_on_the_structures_mesh": -0.52, "parting_C5–H6_Å": 2.13, "bonded": "C to 1 Al (×2); C to 2 Al; H to 2 Al and 1 Ru"}}, "at_the_top": {"bonds_to_the_slab_Å": {"C1–Al(s)": [2.11], "C5–Al(s)": [2.06], "H6–Ru(s)": [1.86], "H6–Al(s)": [1.97, 1.97], "C8–Al(s)": [2.17]}, "own_bonds_Å": {"C1–C4": 1.44, "C4–C5": 1.45, "C4–C8": 1.45}, "bader_charge_e": -1.98, "bader_charges_e": {"C1": -0.51, "C4": -0.01, "C5": -0.71, "C8": -0.51}, "work_function_eV": {"clean": 3.36, "with_it": 3.76}, "d_band_centre_of_the_bonded_atoms_when_clean_eV": -1.24, "largest_move_of_a_slab_atom_Å": 0.26, "wavenumbers_cm-1": "729i 138 168 214 331 352 372 448 547 599 673 704 741 831 889 919 998 1014 1045 1084 1107 1287 1324 1421 1430 2838 2959 2983 3025 3054", "structure_Å": "C1 0.00 0.00 2.27; H2 -0.65 -0.77 2.70; H3 1.05 -0.13 2.55; C4 -0.49 1.35 2.32; C5 0.38 2.38 1.82; H6 -0.23 2.23 0.54; H7 0.07 3.41 2.12; C8 -1.92 1.58 2.35; H9 -2.51 0.84 2.91; H10 -2.21 2.61 2.62; Al(s) 0.06 -0.26 0.17; Al(s) 1.72 2.31 0.25; Ru(s) -0.39 1.87 -1.27; Al(s) -0.80 4.02 -0.06; Al(s) -2.47 1.48 0.26"}}, "run_times": ["a search for a fragment's poses with the learned potential PET-MAD (94 atoms): 431 s on 16 vCPUs (AMD EPYC).", "a search for a step's saddles with the learned potential PET-MAD (94 atoms): 888 s on 16 vCPUs (AMD EPYC).", "rev-vdW-DF2 search for a saddle and its ends in our DFT code, with the learned potential PET-MAD choosing the steps (94 atoms): 546 s on 16 vCPUs (AMD EPYC).", "rev-vdW-DF2 relaxation of a slab in our DFT code (84 atoms): 28 s on 16 vCPUs (AMD EPYC).", "rev-vdW-DF2 single point on a slab in our DFT code, with a search for lower electronic states, 3 runs (84 to 94 atoms): 19 to 378 s each on 16 vCPUs (AMD EPYC).", "r²SCAN+rVV10 single point on a slab in our DFT code, with a search for lower electronic states, 2 runs (84 to 94 atoms): 89 to 150 s each on 16 vCPUs (AMD EPYC).", "optB88-vdW single point on a slab in our DFT code, with a search for lower electronic states, 2 runs (84 to 94 atoms): 42 to 66 s each on 16 vCPUs (AMD EPYC).", "RPBE single point on a slab in our DFT code, with a search for lower electronic states, 2 runs (84 to 94 atoms): 21 to 34 s each on 16 vCPUs (AMD EPYC).", "searches for saddles and their ends with a learned potential, and not DFT (94 atoms): 11 s on one shared H100.", "rev-vdW-DF2 force constants of an adsorbate by finite differences in our DFT code, 2 runs (94 atoms): 483 to 559 s each on 16 vCPUs (AMD EPYC)."]}